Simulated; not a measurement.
{"material": "amorphous SiZrO₄ on GaN", "family": "amorphous insulators on GaN and silicon carbide", "design": {"channel": "GaN", "host": "Zr", "guest": "Si", "share": 0.5, "nitrogen": 0}, "what": "one cell of amorphous SiZrO₄", "formula": "Zr18O72Si18", "method": "Quenched from the melt with the learned potential PET-MAD, which also gave the vibrations, and relaxed with its cell in r²SCAN (our DFT code). The gap with vibrations is from one snapshot, so its difference from the gap at rest is noisy. A gap is at Γ. It passes over one filled level for every 20 anions, and up to as many empty ones that are spread over fewer than ten atoms. The optical permittivity is from r²SCAN in VASP.", "check_against_measurements": {"summary": "Barriers for holes were compared with 18 photoemission values from three groups, mostly of simple oxides on GaN. A change of insulator within one group's values was 0.63 eV off, against 1.03 eV for predicting no change, but among the metal oxides alone it was hardly better than predicting no change. Barriers for electrons failed the same check (1.6 eV off, no better than no change), and oxynitrides, the interface's own dipole and the other properties are unchecked.", "properties": {"barrier for holes": {"bar": "missed, with an error in a change of 0.63 eV, where 0.5 was allowed and predicting no change gives 1.03", "least_change_taken_as_resolved": "0.65 eV"}}, "failed": {"barrier for electrons": "an error in a change of 1.63 eV, against a bar of 0.50 and 1.60 for predicting no change"}}, "known_limit": "Against 12 measured cases on GaN and SiC, ten of this method's conduction edges were within about 0.8 eV, as often high as low. MgO's was about 3 eV too low, and that of an oxide of Al and Ti 1.5 eV too high. So a change in the barrier for electrons between insulators was no better than predicting none.", "caveats": ["By our own rule, a cell is partly crystallised if its cations' strongest Bragg peak is over half a perfect crystal's. Glassy ones have 0.15 to 0.4 of it, and some lie between.", "The hybrid's gaps of these glasses can miss those of real films by about 2 eV either way. Silica's is 9.9 eV against a measured 8.9 (Afanas'ev and Stesmans, 2000), and MgO's barriers on GaN are 2.3 eV for holes and 0.1 for electrons, against a measured 1.2 and 2.8 (Supardan and colleagues, 2019)."], "quench_ps": 13.8, "partly_crystallised": false, "density_g_cm3": 3.201, "optical_permittivity_zz": 2.848, "gap_ev": {"r2scan": 4.648, "hse06": 5.776, "dielectric_dependent_pbe0": 7.546, "dielectric_dependent_pbe0_with_vibrations": 7.42}, "cations": {"Si": {"anions_around": 4.0, "median_bond_angstrom": 1.622}, "Zr": {"anions_around": 5.611, "median_bond_angstrom": 2.083}}, "largest_force_left_ev_angstrom": 0.029, "structure_from_learned_potential": {"lattice_angstrom": [[11.956, 0.0, 0.0], [0.0, 11.956, 0.0], [0.0, 0.0, 11.956]], "sites_fractional": [["O", 0.9227, 0.4114, 0.2987], ["O", 0.6936, 0.9652, 0.2025], ["Si", 0.8261, 0.1162, 0.9398], ["O", 0.2535, 0.1714, 0.1218], ["O", 0.3901, 0.1575, 0.721], ["O", 0.6403, 0.6394, 0.9573], ["O", 0.2671, 0.9031, 0.0655], ["O", 0.9213, 0.0772, 0.0374], ["O", 0.8492, 0.1445, 0.2793], ["Zr", 0.6837, 0.3602, 0.7138], ["O", 0.5911, 0.0978, 0.3794], ["Zr", 0.8805, 0.8711, 0.8207], ["O", 0.8456, 0.8568, 0.9984], ["O", 0.1015, 0.1441, 0.3153], ["O", 0.8881, 0.0553, 0.5903], ["O", 0.8564, 0.7166, 0.5365], ["O", 0.0403, 0.5219, 0.1527], ["O", 0.9702, 0.238, 0.7024], ["Zr", 0.785, 0.3815, 0.9851], ["O", 0.8043, 0.8998, 0.4173], ["O", 0.0665, 0.6882, 0.5322], ["O", 0.4128, 0.3177, 0.0192], ["Zr", 0.186, 0.5292, 0.8332], ["Si", 0.0928, 0.6142, 0.0698], ["Zr", 0.3411, 0.0144, 0.172], ["Si", 0.2716, 0.1299, 0.7795], ["O", 0.7581, 0.2241, 0.6647], ["O", 0.8504, 0.244, 0.9083], ["Zr", 0.7382, 0.0406, 0.338], ["O", 0.6212, 0.7928, 0.0875], ["Zr", 0.9934, 0.894, 0.0575], ["Zr", 0.1622, 0.8605, 0.7651], ["Zr", 0.5804, 0.2258, 0.998], ["Si", 0.4886, 0.1877, 0.3833], ["Si", 0.0934, 0.2939, 0.7038], ["O", 0.175, 0.1858, 0.7044], ["O", 0.1216, 0.3779, 0.8042], ["O", 0.9516, 0.6038, 0.7071], ["O", 0.9063, 0.3253, 0.1002], ["Si", 0.7387, 0.7304, 0.6211], ["O", 0.6692, 0.3168, 0.0919], ["O", 0.6418, 0.6914, 0.5335], ["Zr", 0.3108, 0.7582, 0.0002], ["Si", 0.6414, 0.5524, 0.486], ["O", 0.461, 0.7926, 0.9262], ["O", 0.2193, 0.7349, 0.8605], ["O", 0.8205, 0.7274, 0.2054], ["Si", 0.8411, 0.592, 0.789], ["Si", 0.5407, 0.7159, 0.0028], ["O", 0.547, 0.3077, 0.3535], ["Si", 0.9564, 0.6235, 0.5731], ["O", 0.385, 0.1626, 0.2956], ["O", 0.0011, 0.8643, 0.6896], ["Si", 0.3375, 0.2032, 0.018], ["O", 0.6376, 0.331, 0.8786], ["O", 0.8944, 0.2444, 0.4951], ["O", 0.6109, 0.7926, 0.3078], ["O", 0.2335, 0.9695, 0.293], ["Zr", 0.7843, 0.6882, 0.0419], ["Zr", 0.9741, 0.1633, 0.179], ["O", 0.0352, 0.7368, 0.0895], ["O", 0.0782, 0.3028, 0.189], ["O", 0.2292, 0.7894, 0.6277], ["O", 0.539, 0.3061, 0.6697], ["O", 0.4738, 0.9221, 0.1945], ["O", 0.5209, 0.5143, 0.4369], ["Zr", 0.7565, 0.7318, 0.3509], ["Si", 0.9845, 0.4039, 0.1804], ["O", 0.1451, 0.3746, 0.3874], ["O", 0.0485, 0.9496, 0.4266], ["O", 0.4781, 0.4724, 0.2159], ["O", 0.438, 0.1108, 0.0383], ["O", 0.2009, 0.5678, 0.6648], ["Zr", 0.9835, 0.3716, 0.4453], ["O", 0.2641, 0.6078, 0.4741], ["Si", 0.5964, 0.8702, 0.1983], ["Si", 0.1991, 0.6708, 0.5733], ["O", 0.336, 0.3515, 0.6166], ["Si", 0.4256, 0.2506, 0.6277], ["O", 0.442, 0.6529, 0.074], ["Si", 0.8781, 0.1887, 0.6172], ["O", 0.3212, 0.5121, 0.9177], ["O", 0.438, 0.1866, 0.5091], ["O", 0.8079, 0.4655, 0.8196], ["O", 0.2281, 0.6294, 0.0901], ["Zr", 0.2483, 0.4411, 0.5112], ["O", 0.2612, 0.4043, 0.167], ["O", 0.7258, 0.5718, 0.3823], ["Zr", 0.3707, 0.4863, 0.0826], ["O", 0.0401, 0.8938, 0.8974], ["O", 0.8452, 0.0277, 0.8374], ["O", 0.9304, 0.5114, 0.5106], ["O", 0.8615, 0.6922, 0.8783], ["O", 0.3508, 0.3874, 0.379], ["O", 0.2479, 0.997, 0.7851], ["O", 0.7705, 0.8502, 0.6737], ["Si", 0.4787, 0.4256, 0.3407], ["O", 0.2695, 0.1848, 0.9034], ["O", 0.0283, 0.985, 0.2046], ["Si", 0.108, 0.0071, 0.3185], ["O", 0.735, 0.6388, 0.7176], ["O", 0.6833, 0.4711, 0.5837], ["O", 0.6961, 0.1059, 0.9794], ["Zr", 0.2366, 0.2828, 0.2704], ["O", 0.1032, 0.3642, 0.5866], ["O", 0.825, 0.5326, 0.0494], ["Zr", 0.9313, 0.9103, 0.5374], ["O", 0.0704, 0.5714, 0.9437]]}, "structure_after_r2scan": {"lattice_angstrom": [[12.092, -0.155, -0.11], [-0.155, 11.67, 0.081], [-0.11, 0.081, 12.134]], "sites_fractional": [["O", 0.9295, 0.4106, 0.3004], ["O", 0.6783, 0.9727, 0.213], ["Si", 0.8286, 0.1156, 0.9394], ["O", 0.2556, 0.1704, 0.1235], ["O", 0.387, 0.1596, 0.7214], ["O", 0.6354, 0.6658, 0.941], ["O", 0.2538, 0.9089, 0.0693], ["O", 0.9251, 0.0791, 0.0359], ["O", 0.849, 0.1414, 0.2788], ["Zr", 0.6865, 0.3564, 0.7163], ["O", 0.5873, 0.0974, 0.3875], ["Zr", 0.8877, 0.8731, 0.8168], ["O", 0.8567, 0.8597, 0.9949], ["O", 0.1007, 0.1433, 0.3152], ["O", 0.8838, 0.05, 0.5894], ["O", 0.8607, 0.7115, 0.5373], ["O", 0.0403, 0.528, 0.1541], ["O", 0.9692, 0.234, 0.6983], ["Zr", 0.7836, 0.3803, 0.9872], ["O", 0.8005, 0.8966, 0.4157], ["O", 0.0675, 0.6891, 0.5362], ["O", 0.4182, 0.3195, 0.0258], ["Zr", 0.1853, 0.5306, 0.8337], ["Si", 0.0974, 0.6148, 0.0666], ["Zr", 0.3359, 0.012, 0.1818], ["Si", 0.2741, 0.1308, 0.7852], ["O", 0.7571, 0.2182, 0.6676], ["O", 0.8528, 0.2474, 0.9089], ["Zr", 0.7339, 0.0443, 0.3458], ["O", 0.6175, 0.8029, 0.0871], ["Zr", 0.0058, 0.8996, 0.0516], ["Zr", 0.1631, 0.8611, 0.7632], ["Zr", 0.5826, 0.2153, 0.9986], ["Si", 0.4856, 0.1861, 0.388], ["Si", 0.0931, 0.2894, 0.7023], ["O", 0.172, 0.1794, 0.7131], ["O", 0.1185, 0.3773, 0.7995], ["O", 0.9543, 0.6025, 0.7098], ["O", 0.9027, 0.3279, 0.105], ["Si", 0.7445, 0.7269, 0.6169], ["O", 0.6702, 0.309, 0.0924], ["O", 0.6479, 0.6886, 0.5298], ["Zr", 0.3084, 0.769, 0.0001], ["Si", 0.645, 0.5479, 0.4849], ["O", 0.4544, 0.8177, 0.9302], ["O", 0.2182, 0.7345, 0.8615], ["O", 0.814, 0.7311, 0.1984], ["Si", 0.8444, 0.5913, 0.7885], ["Si", 0.5374, 0.7337, 0.9952], ["O", 0.5419, 0.3096, 0.3531], ["Si", 0.9595, 0.6196, 0.5768], ["O", 0.3816, 0.1578, 0.3015], ["O", 0.0045, 0.865, 0.6868], ["Si", 0.3408, 0.2028, 0.0234], ["O", 0.6393, 0.3245, 0.8804], ["O", 0.8848, 0.2422, 0.4948], ["O", 0.6074, 0.7805, 0.3032], ["O", 0.2273, 0.9626, 0.2974], ["Zr", 0.7776, 0.699, 0.0354], ["Zr", 0.9712, 0.1617, 0.1801], ["O", 0.0462, 0.7411, 0.083], ["O", 0.0782, 0.3042, 0.1867], ["O", 0.2316, 0.7945, 0.629], ["O", 0.5408, 0.3057, 0.6713], ["O", 0.4626, 0.9106, 0.1969], ["O", 0.5222, 0.5158, 0.4371], ["Zr", 0.7554, 0.7295, 0.3432], ["Si", 0.9859, 0.4057, 0.1824], ["O", 0.1458, 0.3729, 0.3861], ["O", 0.0432, 0.9463, 0.4254], ["O", 0.4756, 0.481, 0.2179], ["O", 0.4369, 0.1072, 0.0463], ["O", 0.2015, 0.5679, 0.6658], ["Zr", 0.986, 0.3654, 0.4457], ["O", 0.2612, 0.6126, 0.4759], ["Si", 0.5875, 0.8683, 0.2013], ["Si", 0.1994, 0.6735, 0.575], ["O", 0.3404, 0.3554, 0.6141], ["Si", 0.4263, 0.2521, 0.6278], ["O", 0.4427, 0.6582, 0.0611], ["Si", 0.8731, 0.1852, 0.6166], ["O", 0.3178, 0.5059, 0.9173], ["O", 0.4366, 0.1867, 0.5117], ["O", 0.8094, 0.4624, 0.8217], ["O", 0.2319, 0.6307, 0.0863], ["Zr", 0.2496, 0.4414, 0.5087], ["O", 0.2627, 0.4052, 0.165], ["O", 0.7279, 0.5663, 0.3825], ["Zr", 0.3722, 0.4878, 0.0804], ["O", 0.045, 0.8994, 0.8909], ["O", 0.8471, 0.0299, 0.8366], ["O", 0.9359, 0.5027, 0.5176], ["O", 0.8622, 0.6948, 0.8748], ["O", 0.3489, 0.3898, 0.3773], ["O", 0.2566, 0.9935, 0.7953], ["O", 0.7798, 0.849, 0.6675], ["Si", 0.476, 0.4295, 0.3402], ["O", 0.2773, 0.1871, 0.9065], ["O", 0.027, 0.9826, 0.2042], ["Si", 0.1044, 0.0028, 0.3188], ["O", 0.7402, 0.6328, 0.7128], ["O", 0.6871, 0.464, 0.5812], ["O", 0.7008, 0.1001, 0.9792], ["Zr", 0.2346, 0.2841, 0.2707], ["O", 0.1087, 0.3543, 0.5827], ["O", 0.813, 0.5391, 0.0433], ["Zr", 0.9297, 0.9051, 0.5365], ["O", 0.0719, 0.5662, 0.9448]]}, "run_times": ["r²SCAN and HSE06 on the channel's crystal in our DFT code (4 atoms): 11 s on 16 vCPUs (Intel Xeon).", "melt, quench and vibrations of the glass with PET-MAD, 6 runs (108 atoms): 3,154 to 3,234 s each on 4 vCPUs (AMD EPYC).", "r²SCAN relaxation of the glass in our DFT code, 6 runs (108 atoms): 109 to 678 s each on 16 vCPUs (AMD EPYC, Intel Xeon).", "levels of the glass in our DFT code, once with HSE06 and twice with dielectric-dependent PBE0, 6 runs (108 atoms): 219 to 726 s each on 16 vCPUs (AMD EPYC, Intel Xeon).", "melt and quench of the insulator on the channel with PET-MAD, 10 runs (291 atoms): 801 to 1,720 s each on 16 vCPUs (AMD EPYC, Intel Xeon).", "r²SCAN relaxation of the stack in our DFT code, 10 runs (381 atoms): 300 to 501 s each on 16 vCPUs (AMD EPYC, Intel Xeon)."]}